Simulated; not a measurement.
{"formula": "PdMo(NH3)4O4", "space_group": "I4_1/amd", "property": "electric field gradients and quadrupole couplings", "method": {"name": "r²SCAN+rVV10", "program": "dft", "known_error": "In our tests on 74 crystals, 83 quadrupole couplings of various elements lay typically 10% from the measured ones, and within 25% four times in five, though small ones can be far off."}, "notes": ["The gradients are for atoms at rest. Vzz is the tensor's principal value of largest size. A coupling is the size of eQVzz/h, for the isotope's tabulated quadrupole moment Q (Stone, IAEA, INDC(NDS)-0833, 2021). A site's number counts its element's sites in the structure's order.", "Our tests had no ²H, and no ¹⁴N in a molecule. Where water or a CH₃, NH₃ or NH₄ group turns, a measured coupling is an average, and can be far smaller.", "The remaining notes are on the crystal's structure and ground state.", "In a crystal of molecules, the gap in r²SCAN+rVV10 was typically 35 to 45% narrower than by G₀W₀ in our tests."], "values": {"sites": {"Pd": {"Vzz_1e21_V_per_m2": null}, "Mo": {"Vzz_1e21_V_per_m2": 1.3, "asymmetry": 0.0, "isotope": "95Mo", "quadrupole_coupling_size_MHz": 0.693, "highest_NQR_line_MHz": 0.208}, "O": {"Vzz_1e21_V_per_m2": 1.13, "asymmetry": 0.2, "isotope": "17O", "quadrupole_coupling_size_MHz": 0.698, "highest_NQR_line_MHz": 0.208}, "N": {"Vzz_1e21_V_per_m2": -2.77, "asymmetry": 0.1, "Vzz_axis": "at 64° to the line to its nearest atom, an H", "isotope": "14N", "quadrupole_coupling_size_MHz": 1.37, "highest_NQR_line_MHz": 1.06}, "H1": {"Vzz_1e21_V_per_m2": 2.93, "asymmetry": 0.07, "isotope": "2H", "quadrupole_coupling_size_MHz": 0.203, "highest_NQR_line_MHz": 0.155}, "H2": {"Vzz_1e21_V_per_m2": 3.09, "asymmetry": 0.06, "isotope": "2H", "quadrupole_coupling_size_MHz": 0.214, "highest_NQR_line_MHz": 0.163}}}, "structure": {"origin_choice": 2, "cell": {"a": 7.394, "c": 15.436}, "sites": [["Pd", "4a", 0, 0.75, 0.125], ["Mo", "4b", 0, 0.25, 0.375], ["O", "16h", 0, 0.0538, 0.3094], ["N", "16h", 0, 0.0264, 0.1254], ["H", "16h", 0, 0.0614, 0.19], ["H", "32i", 0.1113, 0.0835, 0.0968]], "relaxed_in": "r²SCAN+rVV10", "starting_structure": "a measured one from the Crystallography Open Database"}, "ground_state": {"method": "r²SCAN+rVV10", "program": "dft", "energy_above_hull_meV_per_atom": 0, "magnetic_order": "none"}, "notes_on_the_results": {"notes": ["In 10²¹ V/m², Vzz comes out as −2.9 (asymmetry 0.00) at Pd. That isn't given as a value, since it's what is left of large parts that cancel, on which our codes have disagreed.", "Among the atoms of N, Vzz lies along 4 different directions.", "By Löwdin's projections, N's p orbital along the axis of Vzz holds 1.58 electrons, and the two across it 1.37 each on average. These counts move charge from anions to cations, so they compare only between sites with like neighbours, and to about 0.03 electron. In our tests such counts followed large changes of a gradient, but not always those of about 10%."]}, "run_times": {"this_property": ["r²SCAN+rVV10 single point with electric field gradients (44 atoms, 5×5×5 k-mesh): 14 s on 16 vCPUs (Intel Xeon).", "r²SCAN+rVV10 single point (44 atoms, 5×5×5 k-mesh): 16 s on 16 vCPUs (Intel Xeon).", "Together these used 8.0 vCPU-minutes."]}}